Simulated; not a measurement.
{"series": "Mo through sheets with O in place of one chalcogen of the upper face", "what_changes": "the sheet", "about": "These values are gathered from the members' own records, and the series may have further members that aren't given here. A pair of members is compared in the methods that have both. The methods disagree on it if two put it in opposite orders, each by more than any stated margin, and it's otherwise too close to tell if one is within that margin. Signs are counted likewise. A percentage is null where the mean size is within the margin. Agreement between methods doesn't show that they're right.", "quantities": [{"quantity": "the barrier for one neutral atom to pass through, from where it lands on the upper face (0 where it falls into the opening; a low one can hide a deep trap, as it leaves out the energy to get away), in eV", "methods_and_checks": ["Plane-wave PAW DFT in our DFT code, on a neutral, free-standing sheet. r²SCAN+rVV10 (in TaS₂ and NbS₂, rev-vdW-DF2) relaxed the minima and paths, which the learned potential PET-MAD-S 1.6 proposed, and the other functionals are single points at its structures. The barriers are unchecked, as we found no measured one for a metal's passage through a known opening. Against related measurements, mostly on supported sheets or bulk crystals, r²SCAN+rVV10 missed two of our marks. Taking a top under the free atom's energy plus 0.3 eV as passable, it gave 4 of 5 reported outcomes (3 of them inferred with DFT's help), but not the only one that was blocked, Au at bilayer silica. For K on graphene it gave a binding 46% (0.46 eV) stronger, and a height just over 7% lower, than those on graphite, against marks of 25% and 7%. It met our marks on 6 bond lengths in graphene's holes (1.2% off on average; 4 are EXAFS fits of N-doped carbon powders) and on adatoms' sites and magnetism (5 of 6 right, but not Co's site). The search can miss a lower path or minimum. A second one, with other random starts and twice the effort, moved 5 of 58 random cases' barriers by over 0.1 eV: one down by 0.4 eV (53%), and four up by 8 to 14%. Another learned potential led DFT to a barrier over 0.1 eV lower in 2 of 27 (by 4 to 5%), and to such a deeper minimum in 1 of 28 (by 7% of its binding). Cells about twice as large moved 10 barriers by 0.05 eV on average (1.5% of their mean, but 45% of the smallest), and their binding energies by up to 7%, though the cases that depend most on the k-mesh weren't among them. In 4 cases VASP, on the same structures, differed by up to 0.02 eV in the barrier (at most 8%) and up to 0.13 eV in the binding energy (29% of that one)."], "members": [{"member": "monolayer 1H-MoSe₂", "note": "A trap lies on the path, out of which the atom has to climb about 2.1 eV in r²SCAN+rVV10, more than the barrier from above. On the way from below the atom meets a trap, out of which it has to climb about 1.8 eV in r²SCAN+rVV10, more than the barrier from that side. A negative barrier means that those single points put the top's structure under the landing's, so that they show no barrier at that structure. In r²SCAN+rVV10 the cell's moment is 4 μB at the upper landing and 2 at the top, so the barrier assumes that the spin changes freely on the way.", "r²SCAN+rVV10": 0.91, "HSE06+rVV10": 0.98, "rev-vdW-DF2": 0.67, "RPBE": 0.63}, {"member": "monolayer 1H-MoS₂", "note": "A trap lies on the path, out of which the atom has to climb about 2.4 eV in r²SCAN+rVV10, more than the barrier from above. On the way from below the atom meets a trap, out of which it has to climb about 3.2 eV in r²SCAN+rVV10, more than the barrier from that side. In r²SCAN+rVV10 the cell's moment is 4 μB at the upper landing and 0 at the top, so the barrier assumes that the spin changes freely on the way.", "r²SCAN+rVV10": 2.26, "HSE06+rVV10": 1.78, "rev-vdW-DF2": 1.89, "RPBE": 2.34}, {"member": "monolayer 1H-MoTe₂", "note": "A trap lies on the path, out of which the atom has to climb about 3.8 eV in r²SCAN+rVV10, more than the barrier from above. On the way from below the atom meets a trap, out of which it has to climb about 2.4 eV in r²SCAN+rVV10, more than the barrier from that side.", "r²SCAN+rVV10": 1.5, "HSE06+rVV10": 1.54, "rev-vdW-DF2": 1.29, "RPBE": 1.21}, {"member": "monolayer 1H-TaS₂", "note": "On the way from below the atom meets a trap, out of which it has to climb about 2.9 eV in rev-vdW-DF2, more than the barrier from that side.", "rev-vdW-DF2": 2.45, "r²SCAN+rVV10": 2.7, "RPBE": 2.36}, {"member": "monolayer 1H-WSe₂", "note": "In r²SCAN+rVV10 the cell's moment is 6 μB at the upper landing and 2 at the top, so the barrier assumes that the spin changes freely on the way.", "r²SCAN+rVV10": 0.99, "HSE06+rVV10": 1.05, "rev-vdW-DF2": 0.31, "RPBE": 0.6}, {"member": "monolayer 1H-WS₂", "note": "On the way from below the atom meets a trap, out of which it has to climb about 4.2 eV in r²SCAN+rVV10, more than the barrier from that side. In r²SCAN+rVV10 the cell's moment is 4 μB at the upper landing and 0 at the top, so the barrier assumes that the spin changes freely on the way.", "r²SCAN+rVV10": 3.28, "HSE06+rVV10": 3.23, "rev-vdW-DF2": 2.87, "RPBE": 3.39}], "agreement": {"margin": 0.1, "all methods": {"on_each_member's_sign": {"agree": 6, "disagree": 0}, "on_each_pair's_order": {"agree": 13, "disagree": 0, "too_close_to_tell": 2}}, "rev-vdW-DF2 against r²SCAN+rVV10": {"on_each_member's_sign": {"agree": 6, "disagree": 0}, "on_each_pair's_order": {"agree": 14, "disagree": 0, "too_close_to_tell": 1}, "mean_difference": -0.36, "mean_absolute_difference_as_percent_of_the_mean_size": 18.6, "mean_absolute_difference_in_changes_between_members_as_percent_of_their_mean_size": 16.8}, "RPBE against r²SCAN+rVV10": {"on_each_member's_sign": {"agree": 6, "disagree": 0}, "on_each_pair's_order": {"agree": 13, "disagree": 0, "too_close_to_tell": 2}, "mean_difference": -0.185, "mean_absolute_difference_as_percent_of_the_mean_size": 12.8, "mean_absolute_difference_in_changes_between_members_as_percent_of_their_mean_size": 21.3}, "HSE06+rVV10 against r²SCAN+rVV10": {"on_each_member's_sign": {"agree": 5, "disagree": 0}, "on_each_pair's_order": {"agree": 9, "disagree": 0, "too_close_to_tell": 1}, "mean_difference": -0.072, "mean_absolute_difference_as_percent_of_the_mean_size": 7.8, "mean_absolute_difference_in_changes_between_members_as_percent_of_their_mean_size": 20.1}}}, {"quantity": "the atom's binding energy in the deepest minimum that was found at the opening with the sheet's atoms in their places, from the free atom (positive where it binds), in eV", "methods_and_checks": ["Plane-wave PAW DFT in our DFT code, on a neutral, free-standing sheet. r²SCAN+rVV10 (in TaS₂ and NbS₂, rev-vdW-DF2) relaxed the minima and paths, which the learned potential PET-MAD-S 1.6 proposed, and the other functionals are single points at its structures. The barriers are unchecked, as we found no measured one for a metal's passage through a known opening. Against related measurements, mostly on supported sheets or bulk crystals, r²SCAN+rVV10 missed two of our marks. Taking a top under the free atom's energy plus 0.3 eV as passable, it gave 4 of 5 reported outcomes (3 of them inferred with DFT's help), but not the only one that was blocked, Au at bilayer silica. For K on graphene it gave a binding 46% (0.46 eV) stronger, and a height just over 7% lower, than those on graphite, against marks of 25% and 7%. It met our marks on 6 bond lengths in graphene's holes (1.2% off on average; 4 are EXAFS fits of N-doped carbon powders) and on adatoms' sites and magnetism (5 of 6 right, but not Co's site). The search can miss a lower path or minimum. A second one, with other random starts and twice the effort, moved 5 of 58 random cases' barriers by over 0.1 eV: one down by 0.4 eV (53%), and four up by 8 to 14%. Another learned potential led DFT to a barrier over 0.1 eV lower in 2 of 27 (by 4 to 5%), and to such a deeper minimum in 1 of 28 (by 7% of its binding). Cells about twice as large moved 10 barriers by 0.05 eV on average (1.5% of their mean, but 45% of the smallest), and their binding energies by up to 7%, though the cases that depend most on the k-mesh weren't among them. In 4 cases VASP, on the same structures, differed by up to 0.02 eV in the barrier (at most 8%) and up to 0.13 eV in the binding energy (29% of that one)."], "members": [{"member": "monolayer 1H-MoSe₂", "r²SCAN+rVV10": 2.52, "HSE06+rVV10": 2.59, "rev-vdW-DF2": 3.26, "RPBE": 2.06}, {"member": "monolayer 1H-MoS₂", "r²SCAN+rVV10": 2.52, "HSE06+rVV10": 2.59, "rev-vdW-DF2": 3.28, "RPBE": 2.08}, {"member": "monolayer 1H-MoTe₂", "r²SCAN+rVV10": 3.91, "HSE06+rVV10": 4.5, "rev-vdW-DF2": 4.61, "RPBE": 3.27}, {"member": "monolayer 1H-TaS₂", "rev-vdW-DF2": 5.82, "r²SCAN+rVV10": 4.74, "RPBE": 4.62}, {"member": "monolayer 1H-WSe₂", "note": "In r²SCAN+rVV10 a minimum with an atom of the sheet out of its place lies 0.81 eV deeper.", "r²SCAN+rVV10": 1.67, "HSE06+rVV10": 1.63, "rev-vdW-DF2": 2.49, "RPBE": 1.24}, {"member": "monolayer 1H-WS₂", "note": "In r²SCAN+rVV10 a minimum with an atom of the sheet out of its place lies 0.37 eV deeper.", "r²SCAN+rVV10": 1.56, "HSE06+rVV10": 1.52, "rev-vdW-DF2": 2.41, "RPBE": 1.15}], "agreement": {"margin": 0.1, "all methods": {"on_each_member's_sign": {"agree": 6, "disagree": 0}, "on_each_pair's_order": {"agree": 13, "disagree": 0, "too_close_to_tell": 2}}, "rev-vdW-DF2 against r²SCAN+rVV10": {"on_each_member's_sign": {"agree": 6, "disagree": 0}, "on_each_pair's_order": {"agree": 13, "disagree": 0, "too_close_to_tell": 2}, "mean_difference": 0.825, "mean_absolute_difference_as_percent_of_the_mean_size": 29.3, "mean_absolute_difference_in_changes_between_members_as_percent_of_their_mean_size": 10.1}, "RPBE against r²SCAN+rVV10": {"on_each_member's_sign": {"agree": 6, "disagree": 0}, "on_each_pair's_order": {"agree": 13, "disagree": 0, "too_close_to_tell": 2}, "mean_difference": -0.417, "mean_absolute_difference_as_percent_of_the_mean_size": 14.8, "mean_absolute_difference_in_changes_between_members_as_percent_of_their_mean_size": 12.2}, "HSE06+rVV10 against r²SCAN+rVV10": {"on_each_member's_sign": {"agree": 5, "disagree": 0}, "on_each_pair's_order": {"agree": 9, "disagree": 0, "too_close_to_tell": 1}, "mean_difference": 0.13, "mean_absolute_difference_as_percent_of_the_mean_size": 6.7, "mean_absolute_difference_in_changes_between_members_as_percent_of_their_mean_size": 24.7}}}]}